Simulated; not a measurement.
{"material": "amorphous Si₁₆As₅Te₅₆Se₂₃", "family": "selector and phase-change alloys", "design": {"base": "Te", "second": "Se", "second_percent": 23, "third": "As", "third_percent": 5, "fourth": "Si", "fourth_percent": 16}, "nominal_atomic_percent": {"As": 5.0, "Se": 23.0, "Si": 16.0, "Te": 56.0}, "method": "One cell of this glass, which learned potentials quenched from the melt and DFT then relaxed. One cell's values scatter about the glass's. The melts were cooled under a load, which was chosen to bring six trial glasses near their measured densities. So fast a quench leaves more disorder than a real glass has, and the composition may really crystallise or unmix. The cells were relaxed in r²SCAN+rVV10 at one k-point, without spin, first by VASP and then more tightly by our DFT code, which moved this cell's atoms by up to 1.52 Å. The density, the neighbours, the spectrum and HSE06's levels are our DFT code's, of the cells as it left them. The moduli, the formation energy and any dielectric constant are VASP's, of the cells as VASP had left them. A cell counts as relaxed if no force is over 0.15 eV/Å. A learned potential proposes how the ions follow a strain or a field, and directions in which it slides are pinned. That can leave one cell's modulus a fifth too high. The moduli are Voigt's averages, an upper bound. Neighbours are counted within 0.4 Å of the sum of their covalent radii but not across four-membered rings, and their means are over the atoms. The mean bond length averages each kind of bond's median. The formation energy is from the elements' crystals and molecules, whose runs had their own cutoff and k-meshes, with no correction. The electrons' responses are plain r²SCAN's. The spectrum is our DFT code's, of independent electrons on a 2×2×2 mesh, with the empty bands raised by HSE06's shift. Tauc's line is fitted where α is 100,000 to 400,000 per cm. The index is at 1550 nm, from that spectrum alone. The index leaves out the defects' absorption, below the Tauc gap or under 0.25 eV in r²SCAN. From that cut up to the foot of the range of Tauc's fit, or to 0.2 eV above the cut if that is higher, ε₂ is capped by a curve of Tauc's form, (1 − cut/E)², which is scaled to meet the spectrum there, so that ε₂ falls to zero with no step. That shape is a choice. The cut, and the share of ε₂ that the cap keeps, are the whole glass's. A nearly gapless cell's index can be a fifth from the others'. In plain r²SCAN this cell's gap is 0.66 eV at Γ, but 0.58 eV on the spectrum's mesh, so a gap at Γ overstates its band gap.", "check_against_measurements": {"summary": "Against measurements on chalcogenide films and glasses, this method's mean error, and its root-mean-square error in a change, were: density 3% low and 4% (32 cases, and 1 with no value); Young's modulus 14% low and 20% (32 cases); index 7% high and 11% (18 cases); dielectric constant κ 4% high and 24% (8 cases, and 2 with no value); Tauc gap 22% low and 29% (27 cases). Over amorphous materials of all sorts, they were 1% high and 2% for 50 bond lengths, and 1% high and 13% for 53 coordination numbers. Between like materials the Tauc gap did no better than predicting no change. There were too few cases to judge dielectric constant κ. No formation energy or thermal conductivity was compared. The check didn't have the cap on the spectrum, or our DFT code's relaxation, spectra and levels, so the errors with those are untested.", "properties": {"density": {"bar": "met", "least_change_taken_as_resolved": "10%"}, "Young's modulus": {"bar": "missed, with an error in a change of 20%, against a bar of 13% and 44% for predicting no change", "least_change_taken_as_resolved": "22%"}, "refractive index": {"bar": "missed, with an error in a change of 11%, against a bar of 3.5% and 22% for predicting no change", "least_change_taken_as_resolved": "13%"}, "mean bond length": {"bar": "missed, with an error in a change of 2.7% among films, against a bar of 2% and 22% for predicting no change", "least_change_taken_as_resolved": "4%"}, "mean coordination number": {"bar": "missed, with an error in a change of 13% (15% among films), against a bar of 10% and 69% for predicting no change", "least_change_taken_as_resolved": "17%"}}, "failed": {"Tauc gap, between like materials": "an error in a change of 29%, against a bar of 9% and 24% for predicting no change"}}, "atoms_in_the_cell": {"As": 6, "Se": 23, "Si": 16, "Te": 57}, "density_g_per_cm3": 4.786, "youngs_modulus_gpa": null, "mean_coordination": 2.49, "mean_bond_length_angstrom": 2.56, "formation_energy_ev_per_atom": -0.057, "refractive_index": 3.349, "tauc_gap_ev": 0.906, "bulk_modulus_gpa": null, "shear_modulus_gpa": null, "hse06_gap_between_levels_at_gamma_ev": 0.996, "failures": ["It gave no response to a field. As VASP had left it, its Born charges missed their sum rule by over 0.1 e an atom, as a stalled run's can, and it is left out."], "structure_from_the_learned_potential": {"cubic_cell_side_angstrom": 15.096, "positions_angstrom": {"As": [[8.314, 1.421, 2.167], [5.747, 13.638, 12.884], [11.705, 14.11, 6.188], [8.957, 7.466, 2.7], [9.151, 9.145, 8.4], [1.052, 8.097, 2.535]], "Se": [[3.522, 4.371, 1.777], [2.828, 12.808, 0.268], [0.074, 3.181, 1.374], [11.126, 14.0, 2.262], [6.907, 10.933, 5.87], [0.401, 11.495, 9.869], [1.063, 6.579, 6.995], [11.857, 5.016, 2.126], [4.552, 11.693, 3.146], [6.327, 0.634, 11.933], [0.774, 10.698, 13.421], [13.446, 1.297, 3.832], [3.763, 10.703, 11.508], [8.297, 3.847, 2.145], [1.731, 4.057, 4.781], [14.504, 6.608, 3.411], [14.179, 12.709, 3.336], [1.949, 14.025, 11.883], [14.289, 14.849, 0.267], [3.081, 7.59, 3.765], [13.185, 1.889, 7.396], [8.334, 11.831, 2.768], [14.161, 0.369, 10.387]], "Si": [[10.2, 4.05, 0.911], [12.6, 14.267, 3.982], [1.76, 11.775, 11.676], [4.919, 12.186, 0.934], [3.387, 5.323, 3.863], [0.512, 9.224, 9.503], [12.458, 1.691, 9.572], [14.338, 7.087, 5.624], [8.509, 12.323, 5.011], [14.607, 0.238, 8.133], [14.889, 1.022, 2.078], [1.902, 3.055, 2.731], [13.085, 13.211, 1.359], [2.474, 9.288, 12.795], [3.484, 14.163, 13.62], [6.566, 10.664, 3.619]], "Te": [[10.489, 8.47, 4.54], [1.302, 7.577, 11.296], [8.773, 1.281, 13.406], [5.405, 2.256, 5.151], [10.747, 4.714, 4.605], [2.145, 0.557, 2.943], [5.589, 7.458, 7.968], [3.817, 8.602, 14.855], [11.669, 13.965, 12.232], [3.835, 12.119, 8.051], [5.976, 10.415, 14.629], [6.437, 8.235, 3.022], [9.394, 2.49, 7.817], [13.98, 13.138, 7.086], [5.208, 2.382, 8.693], [12.326, 3.916, 10.747], [5.733, 1.214, 2.591], [5.562, 13.706, 9.637], [10.764, 11.662, 5.904], [12.674, 11.337, 14.919], [6.913, 6.54, 14.511], [15.018, 4.304, 10.091], [2.075, 8.884, 7.516], [6.77, 9.804, 9.43], [0.763, 3.649, 12.637], [3.212, 1.397, 14.493], [9.701, 5.763, 14.098], [1.193, 6.671, 0.259], [6.556, 14.036, 0.339], [5.213, 4.536, 13.257], [12.776, 5.277, 6.436], [13.805, 7.637, 14.624], [9.017, 4.044, 11.984], [11.876, 9.985, 2.321], [5.347, 6.124, 10.777], [7.655, 14.538, 5.808], [10.04, 10.13, 11.625], [10.214, 0.585, 9.756], [2.977, 13.952, 6.195], [3.287, 2.563, 11.929], [7.49, 3.951, 9.156], [11.643, 11.947, 10.298], [9.874, 6.861, 9.379], [11.175, 2.042, 14.96], [9.441, 13.57, 13.858], [9.366, 1.205, 4.607], [8.128, 7.318, 6.759], [12.851, 5.066, 14.283], [8.091, 12.526, 9.655], [11.607, 7.831, 11.509], [9.915, 8.926, 0.717], [5.61, 5.007, 5.016], [13.701, 9.463, 5.997], [1.907, 0.932, 7.638], [13.216, 8.718, 8.696], [3.457, 4.443, 9.171], [7.137, 8.151, 12.117]]}}, "structure_relaxed_by_dft": {"cubic_cell_side_angstrom": 15.133, "positions_angstrom": {"As": [[8.343, 1.47, 2.204], [5.978, 13.707, 12.964], [11.773, 13.997, 6.207], [8.989, 7.464, 2.359], [8.933, 9.076, 8.308], [1.008, 7.911, 2.399]], "Se": [[3.476, 4.331, 1.769], [3.102, 13.042, 0.45], [0.011, 3.175, 1.575], [11.219, 13.782, 2.225], [6.891, 10.816, 5.937], [0.307, 11.692, 10.255], [1.155, 6.927, 6.962], [11.894, 5.313, 1.794], [4.739, 11.674, 3.121], [6.438, 0.743, 12.08], [1.058, 10.742, 13.743], [13.39, 1.184, 3.925], [3.767, 10.675, 11.506], [8.398, 3.908, 2.273], [1.933, 4.055, 4.921], [14.702, 6.293, 3.408], [14.372, 12.741, 3.314], [2.138, 14.097, 12.087], [14.365, 14.938, 0.339], [3.09, 7.616, 3.645], [12.937, 1.854, 7.562], [8.547, 11.745, 2.972], [13.703, 0.127, 10.513]], "Si": [[10.185, 4.125, 0.865], [12.654, 14.137, 3.984], [1.861, 11.857, 11.912], [5.139, 12.136, 0.908], [3.434, 5.374, 3.814], [0.467, 9.47, 9.678], [12.245, 1.734, 9.753], [14.529, 7.257, 5.479], [8.519, 12.263, 5.221], [14.4, 0.226, 8.305], [14.908, 1.001, 2.218], [1.897, 3.06, 2.859], [13.239, 13.198, 1.344], [2.556, 9.243, 12.848], [3.74, 14.281, 13.761], [6.693, 10.608, 3.661]], "Te": [[10.438, 8.376, 4.521], [1.241, 7.677, 11.319], [8.649, 1.413, 13.879], [5.52, 2.352, 5.217], [10.936, 5.549, 4.916], [2.11, 0.57, 3.114], [5.521, 7.459, 7.27], [3.966, 8.449, 14.824], [10.492, 14.12, 12.364], [3.728, 12.243, 8.1], [6.018, 10.346, 14.541], [6.549, 8.227, 2.868], [9.053, 3.023, 7.89], [14.113, 13.183, 7.071], [5.305, 2.745, 8.693], [12.422, 3.916, 11.004], [5.801, 1.225, 2.696], [5.574, 13.721, 9.617], [10.713, 11.599, 6.267], [12.86, 11.504, 14.623], [6.986, 6.336, 14.525], [15.104, 4.051, 9.993], [1.933, 9.299, 7.568], [6.429, 9.225, 9.295], [0.745, 3.361, 12.557], [3.443, 1.527, 14.499], [9.587, 5.554, 13.86], [1.277, 6.504, 0.154], [6.98, 13.804, 0.327], [5.156, 4.402, 13.131], [12.969, 5.7, 6.722], [14.018, 7.625, 14.492], [9.362, 3.235, 11.937], [12.234, 9.414, 2.673], [4.91, 6.17, 10.908], [7.653, 14.558, 5.864], [9.225, 10.905, 10.673], [9.773, 1.025, 9.804], [2.838, 14.248, 6.472], [3.303, 2.506, 11.803], [7.276, 4.579, 9.354], [11.534, 12.402, 10.429], [10.083, 6.991, 9.316], [11.179, 1.991, 0.127], [10.2, 12.145, 14.38], [9.503, 0.96, 4.574], [8.19, 6.971, 6.58], [12.897, 5.118, 14.506], [8.065, 12.88, 8.913], [11.888, 8.14, 11.129], [10.095, 9.024, 0.622], [5.757, 5.091, 4.785], [13.941, 9.641, 5.21], [1.674, 0.981, 8.148], [13.246, 9.022, 8.854], [3.131, 4.385, 9.184], [7.014, 7.855, 11.965]]}}, "structure_as_vasp_had_left_it": {"cubic_cell_side_angstrom": 15.081, "positions_angstrom": {"As": [[8.292, 1.362, 2.168], [5.719, 13.569, 13.006], [11.784, 14.002, 6.229], [8.779, 7.358, 2.514], [9.069, 9.213, 8.324], [0.968, 7.881, 2.411]], "Se": [[3.519, 4.298, 1.762], [2.832, 12.818, 0.474], [0.01, 3.125, 1.467], [11.115, 13.887, 2.268], [6.874, 10.93, 6.067], [0.257, 11.57, 10.083], [1.285, 6.739, 6.952], [11.711, 5.274, 1.609], [4.563, 11.648, 3.291], [6.261, 0.661, 12.152], [0.774, 10.591, 13.598], [13.453, 1.163, 3.863], [3.68, 10.751, 11.589], [8.28, 3.792, 2.136], [1.871, 3.982, 4.845], [14.511, 6.335, 3.415], [14.189, 12.572, 3.271], [1.825, 14.023, 12.145], [14.285, 14.756, 0.254], [3.029, 7.55, 3.662], [13.066, 1.901, 7.314], [8.392, 11.817, 3.024], [14.044, 0.374, 10.264]], "Si": [[10.045, 4.012, 0.706], [12.604, 14.111, 3.995], [1.668, 11.785, 11.856], [4.917, 12.088, 1.058], [3.436, 5.307, 3.831], [0.527, 9.369, 9.489], [12.38, 1.779, 9.513], [14.517, 7.079, 5.577], [8.52, 12.322, 5.274], [14.594, 0.317, 8.015], [14.884, 0.94, 2.095], [1.896, 3.022, 2.768], [13.059, 13.142, 1.348], [2.458, 9.227, 12.809], [3.468, 14.149, 13.78], [6.582, 10.669, 3.802]], "Te": [[10.43, 8.331, 4.432], [1.312, 7.612, 11.187], [8.655, 1.123, 13.702], [5.539, 2.328, 5.284], [10.858, 5.531, 4.842], [2.165, 0.517, 2.93], [5.324, 7.793, 7.725], [3.841, 8.452, 14.823], [11.963, 14.004, 12.189], [3.728, 12.199, 8.154], [5.899, 10.356, 14.637], [6.39, 8.253, 3.095], [9.223, 2.778, 7.664], [14.214, 13.184, 6.904], [5.378, 2.445, 8.957], [12.397, 3.948, 10.799], [5.778, 1.097, 2.799], [5.402, 13.825, 9.787], [10.775, 11.581, 6.135], [12.384, 11.318, 14.771], [6.894, 6.408, 14.476], [15.072, 4.29, 9.965], [2.136, 9.133, 7.478], [6.699, 9.912, 9.54], [0.761, 3.466, 12.499], [3.217, 1.47, 14.496], [9.359, 5.402, 13.643], [1.232, 6.435, 0.187], [6.626, 13.866, 0.468], [5.117, 4.571, 13.015], [12.817, 5.583, 6.725], [13.96, 7.487, 14.261], [9.181, 3.074, 11.81], [11.825, 9.664, 2.214], [5.106, 6.219, 10.582], [7.796, 14.605, 6.043], [10.229, 10.244, 11.375], [9.984, 0.874, 9.651], [3.004, 14.042, 6.263], [3.305, 2.453, 11.827], [7.39, 4.368, 9.003], [11.445, 12.239, 10.007], [9.877, 6.977, 9.296], [11.151, 1.91, 0.012], [10.184, 13.067, 14.013], [9.525, 0.996, 4.528], [7.945, 7.225, 6.925], [12.798, 4.994, 14.319], [7.962, 12.704, 9.786], [11.971, 8.025, 11.219], [9.653, 8.943, 0.617], [5.714, 5.058, 4.905], [13.816, 9.45, 5.685], [1.919, 1.023, 7.75], [13.269, 8.874, 8.553], [3.407, 4.408, 9.032], [7.007, 8.321, 11.875]]}}, "notes_on_the_results": {"why_null": "Values of youngs_modulus_gpa, bulk_modulus_gpa and shear_modulus_gpa that aren't known to be sound are left out."}, "run_times": ["melt and quench on a learned NEP in LAMMPS, and an anneal on PET-MAD-S 1.6, 6 runs (98 to 102 atoms): 902 to 1,329 s each on 4 vCPUs (AMD EPYC).", "r²SCAN+rVV10 relaxation in our DFT code, 6 runs (98 to 102 atoms): 333 to 971 s each on 8 vCPUs (AMD EPYC, Intel Xeon).", "r²SCAN optical spectrum and HSE06 levels in our DFT code, 6 runs (98 to 102 atoms): 124 to 307 s each on 16 vCPUs (AMD EPYC, Intel Xeon)."]}